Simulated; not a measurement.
{"series": "Ir(cod)* → Ir(cyclo[CCH2CH2CHCHCH2CH2CH])* + H* (cod is 1,5-cyclooctadiene, C8H12), on the clean faces of conductors", "what_changes": "the face", "about": "These values are gathered from the members' own records, and the series may have further members that aren't given here. A pair of members is compared in the methods that have both. The methods disagree on it if two put it in opposite orders, each by more than any stated margin, and it's otherwise too close to tell if one is within that margin. Signs are counted likewise. A percentage is null where the mean size is within the margin. Agreement between methods doesn't show that they're right.", "quantities": [{"quantity": "the reaction's energy, in eV", "methods_and_checks": ["Plane-wave PAW DFT. rev-vdW-DF2 made the structures and vibrations, from starts that learned potentials proposed, and r²SCAN+rVV10, optB88-vdW and RPBE are single points on those structures. optB88-vdW is close kin to rev-vdW-DF2, so their agreement shows little, and RPBE has no dispersion, so it binds large fragments too weakly. A star marks what is adsorbed. Each fragment is alone in its cell on a clean face, where a film that grows is crowded and rough. Energies are electronic, with no zero-point energy unless they say so. Against 9 binding energies of H, O and small molecules on Ru, Rh and Ir, derived from measurements, the mean absolute error was 0.33 eV (29% of the mean size) in rev-vdW-DF2, 0.49 (43%) in r²SCAN+rVV10, 0.33 (29%) in optB88-vdW and 0.29 (25%) in RPBE. In rev-vdW-DF2, all of them were too strong. RPBE's error is mostly that of NH₃ and two alkanes, which it binds too weakly or not at all. In rev-vdW-DF2, 7 differences between them of over 0.2 eV (0.61 on average) were 25% off, and 100% had the right sign. So rev-vdW-DF2 missed our pass mark (0.2 eV and 25%, with differences under 50% off and 85% right in sign). Trends between faces are barely tested. No measured case had a halogen, a precursor or a large ligand, or was on Mo or a compound. In all 26 whole reactions that were checked against tabulated enthalpies (of metal halides, carbonyls and RuO₄), all four methods put the way from the gaseous precursor to the film too far uphill, by a mean 1.6 to 1.9 eV a molecule (47% to 57% of the mean size). Their spread doesn't show this error, and how it's shared among the steps is unknown."], "members": [{"member": "Ir(100)", "rev-vdW-DF2": -0.24, "r²SCAN+rVV10": -0.46, "optB88-vdW": -0.04, "RPBE": 0.33}, {"member": "Ir(111)", "rev-vdW-DF2": -0.17, "r²SCAN+rVV10": -0.32, "optB88-vdW": -0.05, "RPBE": 0.31}, {"member": "Ir(211)", "rev-vdW-DF2": -0.63, "r²SCAN+rVV10": -0.75, "optB88-vdW": -0.53, "RPBE": -0.56}, {"member": "IrSi(011)", "rev-vdW-DF2": 0.27, "r²SCAN+rVV10": 0.05, "optB88-vdW": 0.48, "RPBE": 0.52}], "agreement": {"margin": 0.05, "all methods but RPBE": {"on_each_member's_sign": {"agree": 1, "disagree": 0, "too_close_to_tell": 3}, "on_each_pair's_order": {"agree": 5, "disagree": 0, "too_close_to_tell": 1}}, "all methods": {"on_each_member's_sign": {"agree": 1, "disagree": 2, "too_close_to_tell": 1}, "on_each_pair's_order": {"agree": 5, "disagree": 0, "too_close_to_tell": 1}}, "r²SCAN+rVV10 against rev-vdW-DF2": {"on_each_member's_sign": {"agree": 3, "disagree": 0, "too_close_to_tell": 1}, "on_each_pair's_order": {"agree": 6, "disagree": 0}, "mean_difference": -0.178, "mean_absolute_difference_as_percent_of_the_mean_size": 54.2, "mean_absolute_difference_in_changes_between_members_as_percent_of_their_mean_size": 13.4}, "optB88-vdW against rev-vdW-DF2": {"on_each_member's_sign": {"agree": 2, "disagree": 0, "too_close_to_tell": 2}, "on_each_pair's_order": {"agree": 5, "disagree": 0, "too_close_to_tell": 1}, "mean_difference": 0.157, "mean_absolute_difference_as_percent_of_the_mean_size": 48.1, "mean_absolute_difference_in_changes_between_members_as_percent_of_their_mean_size": 14.8}, "RPBE against rev-vdW-DF2": {"on_each_member's_sign": {"agree": 2, "disagree": 2}, "on_each_pair's_order": {"agree": 5, "disagree": 0, "too_close_to_tell": 1}, "mean_difference": 0.343, "mean_absolute_difference_as_percent_of_the_mean_size": 104.6, "mean_absolute_difference_in_changes_between_members_as_percent_of_their_mean_size": 62.5}}}, {"quantity": "the barrier, as the rise from the reactants to the highest of them, the top and the products, in eV", "methods_and_checks": ["Plane-wave PAW DFT. rev-vdW-DF2 made the structures and vibrations, from starts that learned potentials proposed, and r²SCAN+rVV10, optB88-vdW and RPBE are single points on those structures. optB88-vdW is close kin to rev-vdW-DF2, so their agreement shows little, and RPBE has no dispersion, so it binds large fragments too weakly. A star marks what is adsorbed. Each fragment is alone in its cell on a clean face, where a film that grows is crowded and rough. Energies are electronic, with no zero-point energy unless they say so. Against 15 barriers of small molecules on Ru, Rh, Ir and NiAl, derived from measurements (three are those of functionals that match molecular beams, one of them RPBE), the mean absolute error was 0.41 eV (46% of the mean size) in rev-vdW-DF2, 0.50 (55%) in r²SCAN+rVV10, 0.35 (39%) in optB88-vdW and 0.16 (18%) in RPBE. On average rev-vdW-DF2 put the 7 from the gas 0.56 eV (77%) too low, the 5 splittings on the surface 0.29 eV (31%) too low and the 3 recombinations 0.28 eV (22%) too high. In rev-vdW-DF2, 29 differences between them of over 0.2 eV (0.87 on average) were 58% off, and 86% had the right sign. So rev-vdW-DF2 missed our pass mark (0.2 eV and 25%, with differences under 50% off and 85% right in sign). RPBE met it. Trends between faces are barely tested. No measured case had a halogen, a precursor or a large ligand, or was on Mo or a silicide. In all 26 whole reactions that were checked against tabulated enthalpies (of metal halides, carbonyls and RuO₄), all four methods put the way from the gaseous precursor to the film too far uphill, by a mean 1.6 to 1.9 eV a molecule (47% to 57% of the mean size). Their spread doesn't show this error, and how it's shared among the steps is unknown."], "members": [{"member": "Ir(100)", "rev-vdW-DF2": 0.55, "r²SCAN+rVV10": 0.46, "optB88-vdW": 0.7, "RPBE": 0.92}, {"member": "Ir(111)", "rev-vdW-DF2": 0.68, "r²SCAN+rVV10": 0.57, "optB88-vdW": 0.84, "RPBE": 1.16}, {"member": "Ir(211)", "rev-vdW-DF2": 0.16, "r²SCAN+rVV10": 0.1, "optB88-vdW": 0.28, "RPBE": 0.25}, {"member": "IrSi(011)", "rev-vdW-DF2": 1.41, "r²SCAN+rVV10": 1.36, "optB88-vdW": 1.58, "RPBE": 1.71}], "agreement": {"margin": 0.05, "all methods but RPBE": {"on_each_member's_sign": {"agree": 4, "disagree": 0}, "on_each_pair's_order": {"agree": 6, "disagree": 0}}, "all methods": {"on_each_member's_sign": {"agree": 4, "disagree": 0}, "on_each_pair's_order": {"agree": 6, "disagree": 0}}, "r²SCAN+rVV10 against rev-vdW-DF2": {"on_each_member's_sign": {"agree": 4, "disagree": 0}, "on_each_pair's_order": {"agree": 6, "disagree": 0}, "mean_difference": -0.0775, "mean_absolute_difference_as_percent_of_the_mean_size": 11.1, "mean_absolute_difference_in_changes_between_members_as_percent_of_their_mean_size": 5.4}, "optB88-vdW against rev-vdW-DF2": {"on_each_member's_sign": {"agree": 4, "disagree": 0}, "on_each_pair's_order": {"agree": 6, "disagree": 0}, "mean_difference": 0.15, "mean_absolute_difference_as_percent_of_the_mean_size": 21.4, "mean_absolute_difference_in_changes_between_members_as_percent_of_their_mean_size": 4.1}, "RPBE against rev-vdW-DF2": {"on_each_member's_sign": {"agree": 4, "disagree": 0}, "on_each_pair's_order": {"agree": 6, "disagree": 0}, "mean_difference": 0.31, "mean_absolute_difference_as_percent_of_the_mean_size": 44.3, "mean_absolute_difference_in_changes_between_members_as_percent_of_their_mean_size": 32.0}}}]}